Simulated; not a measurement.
{"formula": "AlRhF6", "space_group": "R-3", "property": "phonon spectrum", "method": {"name": "harmonic phonons by finite displacements in r²SCAN", "program": "The DFT code for the forces and phonopy 4.13 for the interpolation, with our own scripts for the force constants and sums", "known_error": "In our tests of r²SCAN on insulators without moments, the highest optical frequency at Γ, without any longitudinal shift, was typically 1.3% from the measured one (91 crystals) and the entropy at 298 K 1.2% (62), with nine in ten within about 6 and 4%, but one soft polar mode was 30% too low."}, "notes": ["The force constants are from frozen waves at 8 distinct wavevectors, on a superlattice that is at least 14 Å across.", "The LO–TO splitting is from Born charges and ε∞ found by perturbation theory with r²SCAN.", "The optical frequencies at Γ are without the shift of the longitudinal modes.", "The sums over the modes are given whether or not the crystal survives to each temperature, and leave out anharmonicity and thermal expansion.", "An instability between the calculated wavevectors could be missed, as could a weak one to a uniform strain.", "The Debye temperature is that of a Debye spectrum with the same mean frequency, and can lie far from the usual one, which rests on the sound waves.", "The dispersion's lines are in the reciprocal axes of the conventional cell, and run from Γ up to the wave that doubles the primitive cell. A point with * is interpolated, which is least sure for the lowest branches, and can make a real mode imaginary. At ζ = 0 the longitudinal modes have their shift for that direction.", "Wavevectors q are in the reciprocal axes of the conventional cell.", "The remaining notes are on the crystal's structure and ground state.", "In our tests on compounds of Rh, Ir, Pd, Pt or Au with oxygen or a halogen, the gap in r²SCAN was typically 30 to 50% narrower than HSE06's, which may itself be too wide."], "structure": {"cell": {"a": 4.847, "c": 13.091}, "sites": [["Al", "3a", 0, 0, 0], ["Rh", "3b", 0, 0, 0.5], ["F", "18f", 0.0182, 0.3725, 0.7459]], "relaxed_in": "r²SCAN", "starting_structure": "a calculated one from the Alexandria database"}, "values": {"has_imaginary_modes": false, "highest_frequency_cm-1": 733, "optical_frequencies_at_gamma_cm-1": [172, 172, 232, 232, 268, 270, 313, 313, 313, 322, 342, 342, 475, 480, 480, 554, 554, 576, 586, 586, 658], "highest_longitudinal_frequency_at_gamma_cm-1": 733, "frequencies_at_zone_boundary_cm-1": {"q = (0, 1/2, 1)": [109, 114, 159, 166, 166, 224, 235, 243, 245, 273, 291, 305, 308, 334, 349, 485, 502, 538, 554, 578, 588, 588, 604, 651], "q = (1/2, 0, 1/2)": [126, 141, 157, 160, 194, 198, 207, 230, 255, 270, 311, 313, 351, 365, 394, 417, 442, 481, 523, 528, 624, 632, 665, 713], "q = (0, 0, 3/2)": [139, 139, 153, 153, 185, 207, 252, 252, 257, 257, 273, 291, 371, 371, 380, 441, 441, 451, 525, 525, 632, 632, 674, 723]}, "dispersion_cm-1": {"(ζ, 0, 0)": {"ζ = 0": [0, 0, 0, 172, 172, 232, 234, 268, 270, 313, 313, 322, 327, 342, 342, 475, 480, 497, 554, 554, 576, 586, 658, 723], "ζ = 3/8*": [87, 114, 140, 173, 180, 206, 223, 241, 262, 274, 310, 312, 338, 357, 377, 438, 460, 490, 536, 540, 609, 613, 662, 702], "ζ = 3/4": [87, 128, 161, 168, 185, 215, 224, 242, 252, 272, 285, 313, 337, 362, 375, 439, 456, 502, 526, 558, 584, 632, 661, 702], "ζ = 9/8*": [93, 110, 148, 165, 178, 222, 238, 251, 267, 270, 281, 301, 353, 360, 373, 446, 467, 471, 534, 538, 613, 617, 668, 710], "ζ = 3/2": [109, 114, 159, 166, 166, 224, 235, 243, 245, 273, 291, 305, 308, 334, 349, 485, 502, 538, 554, 578, 588, 588, 604, 651]}, "(ζ, ζ, 0)": {"ζ = 0": [0, 0, 0, 172, 172, 232, 234, 268, 270, 313, 313, 322, 327, 342, 342, 475, 480, 497, 554, 554, 576, 586, 658, 723], "ζ = 1/6*": [62, 99, 110, 173, 180, 219, 229, 245, 259, 284, 314, 318, 322, 361, 375, 439, 461, 500, 534, 558, 583, 612, 661, 709], "ζ = 1/4": [90, 133, 154, 171, 180, 198, 222, 235, 250, 288, 308, 316, 319, 363, 380, 427, 464, 506, 526, 560, 583, 627, 659, 699], "ζ = 1/3*": [119, 137, 151, 169, 182, 194, 226, 229, 248, 288, 299, 310, 322, 349, 365, 445, 481, 517, 528, 564, 584, 622, 652, 678], "ζ = 1/2": [109, 114, 159, 166, 166, 224, 235, 243, 245, 273, 291, 305, 308, 334, 349, 485, 502, 538, 554, 578, 588, 588, 604, 651]}, "(0, 0, ζ)": {"ζ = 0": [0, 0, 0, 172, 172, 232, 232, 268, 275, 313, 313, 313, 342, 342, 348, 477, 480, 480, 554, 554, 586, 586, 658, 733], "ζ = 3/8*": [40, 40, 58, 172, 172, 233, 233, 265, 274, 305, 305, 310, 349, 349, 353, 475, 475, 475, 551, 551, 592, 592, 660, 730], "ζ = 3/4*": [80, 80, 110, 170, 170, 237, 237, 254, 270, 289, 289, 303, 359, 359, 365, 462, 462, 468, 541, 541, 608, 608, 666, 724], "ζ = 9/8*": [116, 116, 154, 164, 164, 232, 243, 243, 270, 271, 271, 295, 367, 367, 375, 448, 448, 457, 530, 530, 624, 624, 672, 722], "ζ = 3/2": [139, 139, 153, 153, 185, 207, 252, 252, 257, 257, 273, 291, 371, 371, 380, 441, 441, 451, 525, 525, 632, 632, 674, 723]}}, "density_of_states": {"bin_width_cm-1": 40, "percent_of_modes": [0, 1, 4, 6, 10, 10, 9, 10, 8, 4, 1, 6, 5, 7, 5, 5, 5, 2, 0]}, "mean_frequency_cm-1": 360, "mean_frequency_by_element_cm-1": {"Al": 446, "Rh": 264, "F": 362}, "debye_temperature_of_the_mean_frequency_K": 691, "widest_gap_cm-1": 23, "branch_groups": [{"branches": 15, "range_cm-1": [0, 394], "kinetic_energy_percent": {"F": 79, "Rh": 16}}, {"branches": 9, "range_cm-1": [417, 733], "kinetic_energy_percent": {"F": 69, "Al": 24}}], "zero_point_energy_meV_per_atom": 67.0, "vibrational_free_energy_meV_per_atom": {"50 K": 67, "100 K": 66, "200 K": 58, "298 K": 43, "600 K": -39, "1000 K": -203}, "vibrational_entropy_J_per_K_mol_atoms": {"50 K": 0.8, "100 K": 3.7, "200 K": 11.2, "298 K": 18.1, "600 K": 33.1, "1000 K": 45.2}, "isochoric_heat_capacity_J_per_K_mol_atoms": {"50 K": 2.0, "100 K": 7.1, "200 K": 15.0, "298 K": 19.1, "600 K": 23.2, "1000 K": 24.3}, "isochoric_specific_heat_at_298_K_J_per_g_K": 0.626, "mean_on_site_force_constant_N_per_m": {"Al": 357, "Rh": 590, "F": 180}, "rms_displacement_along_one_axis_at_298_K_Å": {"Al": 0.069, "Rh": 0.062, "F": 0.09}, "rms_displacement_along_one_axis_at_0_K_Å": {"Al": 0.043, "Rh": 0.031, "F": 0.057}, "rms_displacement_by_axis_at_298_K_Å": {"Al": {"c": 0.067, "perpendicular to c": 0.07}, "Rh": {"c": 0.061, "perpendicular to c": 0.063}, "F": {"c": 0.093, "perpendicular to c": 0.088}}}, "ground_state": {"method": "r²SCAN", "program": "dft", "energy_above_hull_meV_per_atom": 40, "magnetic_order": "none"}, "notes_on_the_results": {"notes": ["The zone's boundary is listed only where a wave doubles the cell. The softest mode there has 52% of its kinetic energy on Rh, 38% on F and 10% on Al."]}, "run_times": {"this_property": ["r²SCAN single point, 11 runs (8 atoms, 288 k-points): 12 to 24 s each on 4 vCPUs (AMD EPYC), summing to 3.1 min.", "r²SCAN single point, 80 runs: from 7 s (16 atoms, 144 k-points) to 23 s (32 atoms, 72 k-points) on 16 vCPUs (AMD EPYC), summing to 20 min.", "r²SCAN DFPT permittivity and Born charges with their ground state (8 atoms, 196 k-points, further k-points of its own for the field's response): 10 s on 16 vCPUs (AMD EPYC).", "phonopy, phonon spectrum and thermal properties from given force constants (8 atoms): 4 s on 4 vCPUs (AMD EPYC).", "phonopy, phonon density of states from given force constants (8 atoms): 2 s on 4 vCPUs (AMD EPYC).", "phonopy, phonon dispersion from given force constants (8 atoms): 1 s on 4 vCPUs (AMD EPYC).", "Together these used 5.5 vCPU-hours."]}}